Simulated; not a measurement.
{"formula": "CaGe2O5", "space_group": "P-1", "property": "point defect", "of": {"defect": "interstitial Ge"}, "method": {"name": "DD-RSH-CAM supercell at one k-point, with the atoms held where r²SCAN left them after a search in PBEsol, and corrected for its size", "program": "VASP 6.6.1, with our DFT code for the band gap and the permittivities, and pydefect 0.10.1 for the correction", "known_error": "This sort of defect wasn't checked systematically, but donors' levels deeper than 0.1 eV were 0.4 eV from measured ones on average, and anion vacancies' 0.2 eV."}, "notes": ["Charges from +4 to 0 were calculated, in a supercell of 80 atoms whose images lie 9.9 Å apart. There, at one mean-value k-point, away from Γ, VASP relaxed 19 defect structures with PBEsol, and then, with r²SCAN, the best at each charge that the defect held. A relaxation stops, often at its first step in the second functional, once it is predicted to gain under 4 meV more in the first or 8 meV in the second, and that gain is counted. One that runs out of steps may have up to 50 meV left. The size correction (after Kumagai and Oba) uses a static permittivity of 10.7 to 12.1 by axis.", "Only its likeliest places were calculated, so a lower one may have been missed. Only the nearest neighbours are listed, so longer bonds may be left out.", "In our tests on nine oxides of Zn, Cd or main-group metals, DD-RSH-CAM's gap was always wider than the measured one, by 0.7 eV on average. So this gap may be too wide, and levels may lie nearer one edge or both than is given.", "The remaining notes are on the crystal's structure and ground state.", "The gap in r²SCAN is typically 20 to 30% too narrow, by our tests."], "caution": "Some of these results are doubtful; see the notes after them.", "values": {"host_band_gap_eV": 6.35, "stable_charges": [4, 2, 0], "further_charges_may_be_stable": true, "transition_levels": [{"charges": "+4/+2", "above_valence_band_eV": 3.76, "below_conduction_band_eV": 2.59}, {"charges": "+2/0", "above_valence_band_eV": 4.86, "below_conduction_band_eV": 1.49}]}, "structure": {"cell": {"a": 5.424, "b": 5.536, "c": 6.882, "alpha": 105.19, "beta": 101.96, "gamma": 106.73}, "sites": [["Ca", "2i", 0.3387, 0.6807, 0.2308], ["Ge", "1a", 0, 0, 0], ["Ge", "1b", 0, 0, 0.5], ["Ge", "2i", 0.3113, 0.6807, 0.7421], ["O", "2i", 0.068, 0.9299, 0.2459], ["O", "2i", 0.0787, 0.6851, 0.8849], ["O", "2i", 0.2597, 0.3571, 0.5812], ["O", "2i", 0.3, 0.8867, 0.589], ["O", "2i", 0.3777, 0.2346, 0.0656]], "relaxed_in": "r²SCAN", "starting_structure": "a measured one from the Crystallography Open Database"}, "ground_state": {"method": "r²SCAN", "program": "our DFT code", "energy_above_hull_meV_per_atom": 0, "magnetic_order": "none"}, "notes_on_the_results": {"notes": ["VASP then ran DD-RSH-CAM on five of the defect's structures and on the perfect cell, with the atoms held. Those are the states that were stable in r²SCAN or might become so, and the hybrid hasn't tested any other charge. The valence-band top is the perfect cell's highest level, moved by r²SCAN's step from its k-point to the true top, and the gap of 6.4 eV is DD-RSH-CAM's by our DFT code. DD-RSH-CAM's share of exact exchange falls from 100% at short range to 28% at long range, which is the inverse of the crystal's electronic permittivity, and is half way between at 0.3 Å.", "As the Fermi level rises through the gap, the defect's charge goes from +4 to +2, then 0. (+4/+2) lies 3.76 eV above the valence-band top and 2.59 eV below the conduction-band bottom. It takes more than one electron at once (negative U), and there the charge +3 lies 0.41 eV higher. (+2/0) lies 4.86 eV above the valence-band top and 1.49 eV below the conduction-band bottom. It takes more than one electron at once, but there the charge +1 lies 0.05 eV higher, so near that a negative U isn't shown. No negative state was found to be stable in the gap.", "Counting from the valence-band top, the study from r²SCAN's energies, in HSE06's gap of 4.6 eV, has (+4/+2) at 2.38 eV; (+2/0) at 3.56 eV. That puts (+4/+2) 2.24 eV and (+2/0) 1.06 eV below HSE06's conduction-band bottom.", "At a charge of +2, it has 3 O at 1.84 to 2.11 Å. At a charge of 0, it has 2 O at 1.89 to 1.94 Å, and one O atom has moved 0.8 Å away from it. At a charge of +4, it has 5 O at 1.78 to 1.93 Å, and one Ge atom has moved 1.2 Å away from it.", "At a charge of 0, DD-RSH-CAM leaves a force of 1.7 eV/Å, net of any in the perfect cell, on an atom, so that state might gain up to some tenths of an eV by relaxing.", "No run was made at a negative charge, since the search stops where PBEsol shows no level of the defect's own for more electrons, so such a state isn't ruled out.", "Another form of this crystal is 2 meV per atom lower, so this one may be unstable to a distortion that this supercell can't hold."]}, "run_times": {"this_property": ["Our DFT code, r²SCAN DFPT permittivity and Born charges with their ground state (16 atoms, 60 k-points, 60-point k-mesh for the density and further k-points of its own for the field's response): 22 s on 16 vCPUs (AMD EPYC).", "Our DFT code, RPA@r²SCAN dielectric matrix at one q-point with its ground state (16 atoms, 4 k-points, 758 empty bands, 150 eV screening cutoff): 13 s on 16 vCPUs (AMD EPYC).", "Our DFT code, DD-RSH-CAM single point (16 atoms, 36 k-points): 45 s on 16 vCPUs (AMD EPYC).", "Our DFT code, DD-RSH-CAM's screened stand-in single point with band energies (16 atoms, 36 k-points, bands at 1 k-point): 61 s on 16 vCPUs (AMD EPYC).", "Our DFT code, r²SCAN single point (16 atoms, 60 k-points): 7 s on 4 vCPUs (AMD EPYC).", "Our DFT code, HSE06 single point with band energies (16 atoms, 36 k-points, bands at 1 k-point): 27 s on 16 vCPUs (AMD EPYC).", "Our DFT code, r²SCAN single point with band energies (16 atoms, 120 k-points, bands at 4 k-points): 8 s on 16 vCPUs (AMD EPYC).", "Our DFT code, r²SCAN DFPT Γ-point phonons, permittivity and Born charges with their ground state (16 atoms, 60 k-points, 60-point k-mesh for the density and further k-points of its own for the field's response): 38 s on 16 vCPUs (AMD EPYC).", "pydefect, finite-size charge corrections, 22 runs: 2 to 4 s each on 4 vCPUs (AMD EPYC), summing to 59 s.", "Its runs, timed or not, include those on the perfect crystal, and the semilocal search for the defect's structures."]}}